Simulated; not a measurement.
{"material": "YB2C2", "space_group": "P4/mbm (127)", "method": "Plane-wave PAW DFT in our DFT code, on a perfect, fully ordered crystal, which may really be disordered, or stable only at another pressure or temperature. The main method, r²SCAN, relaxed it at 0 K within its space group, and searched its primitive cell for a lower electronic or magnetic state. Its Fermi surface is in r²SCAN, PBEsol, LAK (the meta-GGA of Lebeda, Aschebrock and Kümmel), HSE06 and r²SCAN with spin–orbit coupling, all from that structure and any moments, with no further search. Spin–orbit coupling is left out unless it's named. The interpolated bands were cut into sheets at a row of energies, for a thermal mean at 295 K, and Chambers's formula was summed over the electrons' semiclassical orbits on them, without magnetic breakdown. Except in any section on phonons, the scattering isn't calculated. Every state is assumed to have either the same mean free path λ or the same relaxation time, whose size then cancels from the weak-field Hall coefficient. In r²SCAN with spin–orbit coupling the sheets are the program's coarser ones, since the run with the usual ones failed. The Hall tensors for assumed scattering in r²SCAN with spin–orbit coupling, at 295 K, and any bands' parts of them, come instead from further runs, in which our own code summed the weak-field limit of Chambers's formula over the sheets' triangles, with no orbits. Those sheets were cut at the usual accuracy.", "definitions": "The Hall tensor R is that of E = (R B) × J, and is negative for electrons. Its mean is a third of its trace. The Hall density is 1/|eR|, from that mean, and counts the carriers only for a single round pocket. ρλ is the resistivity times an equal path, and its mean is that of the mean conductivity. The Hall mobility is the size of the mean R over the mean resistivity, so in an anisotropic metal it mixes directions. It's left out where the anisotropy is extreme, or puts it above the mobility for every choice of axes. The ballistic conductance is per area of the named plane. x lies along a, y in the plane of a and b, and z at right angles to both.", "tests": "Our tests, as shares of a Hall tensor's largest component (or of 0.5e-10 m³/C, if that is more), for assumed scattering: in the main method, finer meshes and sheets moved about 4,000 metals' tensors at 0 K by a median 0.3%, about one in 100 by over 10%, and the worst by 56%. Our own sum over the triangles stands in for the orbits where the usual sheets failed, where ρλ differs over tenfold between directions, or where the tensors at 0 and 295 K lie very far apart. In PBEsol, VASP with BoltzTraP2 repeated 131 cells of up to 8 atoms within a median 2.5% for equal paths and 5% for equal times, though a tenth were over about 20% off, and the worst 73%. The finer settings moved the mean transverse magnetoresistance at 100 T nm by a median 0.3% of itself and up to 20%, where it's over 0.001%. HSE06's k-mesh is twice as coarse as the others', and neither it nor the phonons' meshes were tested.", "lab_check": "Our Hall coefficients missed their lab check, which was fixed beforehand for equal paths. In 15 nonmagnetic compounds at room temperature, two of them silicides and none an aluminide, the main method's differed from the measured ones by a median 59%, with one sign wrong, and 5 of 14 elements' signs were wrong too. For equal times the compounds' differed by 57%, with no sign wrong. With the phonons' own scattering they differed by 39%, with no sign wrong, in the 14 that gave a value. Most of the measurements are of films or were read off figures, and three doubtful ones were left out. Other studies of three of our worst misses, which we looked for only afterwards, differ from those used by up to tenfold and lie nearer to ours, so these figures may overstate our errors up to twofold.", "series": ["Crystals in P4/mbm with 4 B, 4 C and 2 X in the primitive cell: Hall coefficients"], "with_the_phonons'_scattering": "Its phonons weren't calculated, so its stability is unchecked too.", "Hall_coefficient_at_295_K_for_assumed_scattering_1e-10_m3_C": {"r²SCAN": {"equal_mean_free_paths": {"field along a": -3.13, "field along c": -1.6, "mean": -2.62}, "equal_relaxation_times": {"field along a": -2.38, "field along c": -2.87, "mean": -2.54}}, "PBEsol": {"equal_mean_free_paths": {"field along a": -3.08, "field along c": -1.7, "mean": -2.62}, "equal_relaxation_times": {"field along a": -2.43, "field along c": -2.86, "mean": -2.57}}, "LAK": {"equal_mean_free_paths": {"field along a": -3.17, "field along c": -1.59, "mean": -2.64}, "equal_relaxation_times": {"field along a": -2.34, "field along c": -2.87, "mean": -2.52}}, "HSE06": {"equal_mean_free_paths": {"field along a": -3.19, "field along c": -1.73, "mean": -2.7}, "equal_relaxation_times": {"field along a": -2.52, "field along c": -2.92, "mean": -2.65}}, "r²SCAN with spin–orbit coupling": {"equal_mean_free_paths": {"field along a": -3.13, "field along c": -1.6, "mean": -2.62}, "equal_relaxation_times": {"field along a": -2.37, "field along c": -2.88, "mean": -2.54}}}, "its_mean_for_equal_paths": {"sign": "All 5 methods with a value have it negative, though they share that assumption.", "range_across_methods_1e-10_m3_C": 0.08, "as_percent_of_their_mean_size": 3.0}, "from_that_mean": {"r²SCAN": {"sign": "as of electrons", "Hall_density_1e22_per_cm3": 2.38, "Hall_density_per_atom": 0.243, "Hall_mobility_for_each_nm_of_path_cm2_V_s": 1.77}, "PBEsol": {"sign": "as of electrons", "Hall_density_1e22_per_cm3": 2.38, "Hall_density_per_atom": 0.243, "Hall_mobility_for_each_nm_of_path_cm2_V_s": 1.79}, "LAK": {"sign": "as of electrons", "Hall_density_1e22_per_cm3": 2.36, "Hall_density_per_atom": 0.241, "Hall_mobility_for_each_nm_of_path_cm2_V_s": 1.78}, "HSE06": {"sign": "as of electrons", "Hall_density_1e22_per_cm3": 2.31, "Hall_density_per_atom": 0.235, "Hall_mobility_for_each_nm_of_path_cm2_V_s": 1.83}, "r²SCAN with spin–orbit coupling": {"sign": "as of electrons", "Hall_density_1e22_per_cm3": 2.38, "Hall_density_per_atom": 0.243, "Hall_mobility_for_each_nm_of_path_cm2_V_s": 1.77}}, "by_band_in_r²SCAN_for_equal_paths": {"about": "The bands near the Fermi level, upwards in energy, but for those with next to no part. Two that a screw axis sticks together on a face of the zone count as one.", "bands": [{"percent_of_the_conductivity": 100.0, "part_of_the_mean_Hall_coefficient_1e-10_m3_C": -2.62}]}, "magnetoresistance": {"about": "The rise of the resistivity in a field, in % and to no finer than 0.001, for equal paths. It depends only on the field times the path. A mean is over fields and currents along x, y and z. These values have no lab check.", "transverse_mean": {"r²SCAN": {"100 T nm": 0.52, "1000 T nm": 18.0}, "PBEsol": {"100 T nm": 0.51, "1000 T nm": 17.0}, "LAK": {"100 T nm": 0.52, "1000 T nm": 18.0}, "HSE06": {"100 T nm": 0.52, "1000 T nm": 18.0}, "r²SCAN with spin–orbit coupling": {"100 T nm": 2.1, "1000 T nm": 39.0}}, "longitudinal_mean": {"r²SCAN": {"100 T nm": 0.2, "1000 T nm": 7.9}, "PBEsol": {"100 T nm": 0.19, "1000 T nm": 7.3}, "LAK": {"100 T nm": 0.21, "1000 T nm": 8.0}, "HSE06": {"100 T nm": 0.19, "1000 T nm": 7.1}, "r²SCAN with spin–orbit coupling": {"100 T nm": 0.2, "1000 T nm": 5.0}}, "in_r²SCAN_at_100_T_nm": {"field along x": {"current along x": 0.26, "current along y": 0.21, "current along z": 1.2}, "field along y": {"current along x": 0.21, "current along y": 0.26, "current along z": 1.2}, "field along z": {"current along x": 0.14, "current along y": 0.14, "current along z": 0.084}}}, "Fermi_surface": {"r²SCAN": {"rho_lambda_1e-16_ohm_m2": {"along a": 15.2, "along c": 14.1, "mean": 14.8}, "mean_speed_1e5_m_s": 8.26, "ballistic_conductance_1e15_S_m2": {"(001)": 0.542, "(100)": 0.497, "(110)": 0.503, "(101)": 0.504, "(111)": 0.508}}, "PBEsol": {"rho_lambda_1e-16_ohm_m2": {"along a": 15.2, "along c": 13.6, "mean": 14.7}, "mean_speed_1e5_m_s": 7.99, "ballistic_conductance_1e15_S_m2": {"(001)": 0.555, "(100)": 0.5, "(110)": 0.503, "(101)": 0.514, "(111)": 0.516}}, "LAK": {"rho_lambda_1e-16_ohm_m2": {"along a": 15.2, "along c": 14.3, "mean": 14.9}, "mean_speed_1e5_m_s": 8.24, "ballistic_conductance_1e15_S_m2": {"(001)": 0.537, "(100)": 0.498, "(110)": 0.504, "(101)": 0.5, "(111)": 0.505}}, "HSE06": {"rho_lambda_1e-16_ohm_m2": {"along a": 15.2, "along c": 14.0, "mean": 14.8}, "mean_speed_1e5_m_s": 9.3, "ballistic_conductance_1e15_S_m2": {"(001)": 0.545, "(100)": 0.498, "(110)": 0.502, "(101)": 0.507, "(111)": 0.511}}, "r²SCAN with spin–orbit coupling": {"rho_lambda_1e-16_ohm_m2": {"along a": 15.3, "along c": 14.1, "mean": 14.8}, "mean_speed_1e5_m_s": 8.23, "ballistic_conductance_1e15_S_m2": {"(001)": 0.542, "(100)": 0.496, "(110)": 0.502, "(101)": 0.504, "(111)": 0.508}}}, "at_0_K": {"Hall_coefficient_1e-10_m3_C": {"r²SCAN": {"equal_mean_free_paths": {"field along a": -3.1, "field along c": -1.54, "mean": -2.58}, "equal_relaxation_times": {"field along a": -2.38, "field along c": -2.87, "mean": -2.54}}}, "largest_change_of_a_component_with_finer_meshes_and_sheets_in_r²SCAN": {"equal_mean_free_paths": {"1e-10_m3_C": 0.004, "percent_of_the_largest_component": 0.1}, "equal_relaxation_times": {"1e-10_m3_C": 0.005, "percent_of_the_largest_component": 0.2}}}, "copper_calculated_likewise": {"Hall_coefficient_at_295_K_1e-10_m3_C": {"with_the_phonons'_scattering": {"r²SCAN": -0.399, "PBEsol": -0.389, "RPBE": -0.477}, "equal_mean_free_paths": {"r²SCAN": -0.357, "PBEsol": -0.358, "LAK": -0.35, "HSE06": -0.375}, "equal_relaxation_times": {"r²SCAN": -0.452, "PBEsol": -0.453, "LAK": -0.444, "HSE06": -0.472}}, "transverse_magnetoresistance_at_100_T_nm_percent": {"r²SCAN": 0.027, "PBEsol": 0.027, "LAK": 0.027, "HSE06": 0.028}}, "structure_in_r²SCAN": {"conventional_cell": {"lengths_A": [5.3349, 5.3349, 3.5812], "angles_deg": [90.0, 90.0, 90.0]}, "primitive_vectors_A": [[5.3349, 0.0, 0.0], [0.0, 5.3349, 0.0], [0.0, 0.0, 3.5812]], "fractional_sites": [["Y", 0.0, 0.0, 0.0], ["Y", 0.5, 0.5, 0.0], ["B", 0.1366, 0.6366, 0.5], ["B", 0.8634, 0.3634, 0.5], ["B", 0.3634, 0.1366, 0.5], ["B", 0.6366, 0.8634, 0.5], ["C", 0.338, 0.838, 0.5], ["C", 0.662, 0.162, 0.5], ["C", 0.162, 0.338, 0.5], ["C", 0.838, 0.662, 0.5]]}, "run_times": ["r²SCAN relaxation of the crystal, with a search for lower electronic states, in our DFT code (10 atoms): 52 s on 32 vCPUs (Intel Xeon).", "r²SCAN Fermi sheets at 295 K, with their orbits in a magnetic field, in our DFT code (10 atoms): 82 s on 16 vCPUs (AMD EPYC).", "r²SCAN Fermi sheets at 0 K, with their orbits in a magnetic field, in our DFT code, 2 runs (10 atoms): 32 to 75 s each on 16 vCPUs (Intel Xeon).", "PBEsol Fermi sheets at 295 K, with their orbits in a magnetic field, in our DFT code (10 atoms): 141 s on 16 vCPUs (Intel Xeon).", "LAK Fermi sheets at 295 K, with their orbits in a magnetic field, in our DFT code (10 atoms): 42 s on 16 vCPUs (AMD EPYC).", "HSE06 Fermi sheets at 295 K, with their orbits in a magnetic field, in our DFT code (10 atoms): 59 s on 16 vCPUs (AMD EPYC).", "r²SCAN with spin–orbit coupling Fermi sheets at 295 K, with their orbits in a magnetic field, in our DFT code, in which at least one calculation stopped for want of memory: 152 s on 16 vCPUs (Intel Xeon).", "r²SCAN with spin–orbit coupling Fermi sheets at 295 K, with their orbits in a magnetic field, in our DFT code (10 atoms): 50 s on 16 vCPUs (AMD EPYC).", "r²SCAN with spin–orbit coupling Fermi sheets at 295 K, for the sum over their triangles, in our DFT code, 2 runs (10 atoms): 79 to 321 s each on 16 vCPUs (AMD EPYC, Intel Xeon)."]}